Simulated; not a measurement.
{"guest": "Ag", "face": "Al₃Sc(111)", "about": "Ag in place of Al, from the face inwards. That bears on whether it gathers at the face of a growing film of Al3Sc, or is buried in it. The face was cut from the crystal with a = 4.09 Å, with Al and Sc outermost.", "method": "Plane-wave PAW DFT in VASP 6.6.1, with its usual datasets at 450 eV. rev-vdW-DF2 made the structures, from the proposals of the learned potential PET-MAD. RPBE, BEEF-vdW and r²SCAN+rVV10 are single points on those, with all lengths scaled to each one's own lattice. The face is an ideal one, in a small cell with no other defect, and energies are electronic unless they say otherwise. The slab is Al54Sc18, 12.0 Å thick with its lowest 24 atoms held, in a cell of 0.87 nm² by 25.3 Å. Its k-mesh is 2×2 shifted for structures and 4×4 shifted for energies, which are extrapolated from a Gaussian smearing of 0.2 eV, and have a dipole correction. The slab's runs have no spin, and each state was tested for a magnet from one start in rev-vdW-DF2. Against rev-vdW-DF2's, lengths are +1.1% in RPBE, +0.1% in BEEF-vdW, -0.3% in r²SCAN+rVV10. The guest is counted from solid Ag, and the atom that it replaces from solid Al, which needn't be in equilibrium with this compound.", "search": "One Al atom was replaced in each of 3 of its planes. At each site, PET-MAD relaxed 32 starts up to 1.5 Å off the site, and DFT the lowest one or two that stayed within 2.4 Å of it and left the other atoms on theirs. Any structure in which whole planes of the film had slid was set aside, even if lower, since these values are for the unfaulted film. The guest may be lower between the atoms, on top of the face, or where a neighbour has filled the site, none of which is sought here, and nor is any barrier.", "known_errors": ["Our check against measurements, mostly quoted ones, had only lone atoms in pure metals, with no halogen and only two on a lattice site. It added the interstitials' zero-point energies. For the deepest H's energy against the enthalpy of solution in the bulk, in 14 cases (H), rev-vdW-DF2 was off by a mean 0.11 eV (24% of their mean size), and by 21% in the changes between them, which met our mark. The first figure is 42% in RPBE, 52% in BEEF-vdW and 23% in r²SCAN+rVV10. For the face's state against the deepest, beside the enthalpy of segregation, in 15 cases (C, S, Si and H), rev-vdW-DF2 was off by a mean 0.29 eV (23% of their mean size), and by 56% in the changes between them, which missed our mark. The first figure is 25% in RPBE, 25% in BEEF-vdW and 30% in r²SCAN+rVV10. Those on a lattice site were off by 0.70 eV (50%) and 0.75 eV (79%), against measurements that we had marked beforehand as weak.", "In random samples, the differences between a case's states and tops moved by a mean 0.01 eV (1% of their mean size) and at most 0.10 eV, in 174 cases, with two more k-points each way in rev-vdW-DF2. Lone atoms' formation energies then moved by a mean 0.01 eV (1% of their mean size) and at most 0.14 eV, in 171 cases. The Bader charges' grid wasn't tested.", "Our DFT code, a second code with its own datasets, differed on the energies between states and tops by a mean 0.02 eV (1% of their mean size) and at most 0.14 eV, in 122 cases, and in r²SCAN+rVV10 by a mean 0.02 eV (1% of their mean size) and at most 0.15 eV, in 122 cases. It didn't repeat the formation energies.", "On lattice sites, a larger slab moved those differences in rev-vdW-DF2 by a mean 0.11 eV (13% of their mean size) and at most 0.53 eV, in 18 cases, and the formation energies by a mean 0.09 eV (5% of their mean size) and at most 0.59 eV, in 20 cases.", "Between the atoms, a larger slab moved those differences in rev-vdW-DF2 by a mean 0.08 eV (4% of their mean size) and at most 0.37 eV, in 9 cases, and the formation energies by a mean 0.05 eV (4% of their mean size) and at most 0.20 eV, in 9 cases.", "With three times the starts, on the same potential, 1 of 119 states and 1 of 15 tops were new or over 0.05 eV lower."], "sites": [{"site_under_the_outermost_atoms_Å": 0.0, "the_guest_lies": "in the site", "formation_energy_eV": {"rev-vdW-DF2": 0.45, "RPBE": 0.36, "BEEF-vdW": 0.45, "r²SCAN+rVV10": 0.54, "range": "0.18 eV, 40% of their mean size", "signs": "agree"}, "energy_over_that_at_4.9_Å_eV": {"rev-vdW-DF2": 0.16, "RPBE": 0.05, "BEEF-vdW": 0.0, "r²SCAN+rVV10": 0.15, "range": "0.16 eV, of values near zero", "signs": "too near zero to tell"}, "in_rev-vdW-DF2": {"move_off_the_site_Å": 0.23, "height_over_the_clean_face's_outermost_atoms_Å": -0.23, "nearest_neighbours_Å": {"Al": [2.84, 2.84, 2.87, 2.87, 2.98, 2.99], "Sc": [2.92, 2.93, 2.94]}, "bader_charge_e": -1.0, "largest_move_of_a_film_atom_Å": 0.08, "it_and_its_neighbours_Å": "Ag 0.00 0.00 -0.23; Al 1.66 -0.02 -2.53; Al -0.85 1.43 -2.53; Al 2.48 1.43 -0.06; Al -0.01 2.86 -0.06; Sc -0.86 -1.48 -2.59; Sc 2.52 -1.50 -0.21; Sc -2.56 1.44 -0.21; Al 0.01 -2.98 -0.11; Al -2.59 -1.49 -0.11"}}, {"site_under_the_outermost_atoms_Å": 2.5, "the_guest_lies": "in the site", "formation_energy_eV": {"rev-vdW-DF2": 0.45, "RPBE": 0.46, "BEEF-vdW": 0.59, "r²SCAN+rVV10": 0.55, "range": "0.14 eV, 27% of their mean size", "signs": "agree"}, "energy_over_that_at_4.9_Å_eV": {"rev-vdW-DF2": 0.16, "RPBE": 0.15, "BEEF-vdW": 0.14, "r²SCAN+rVV10": 0.16, "range": "0.02 eV, 13% of their mean size", "signs": "agree"}, "in_rev-vdW-DF2": {"move_off_the_site_Å": 0.04, "height_over_the_clean_face's_outermost_atoms_Å": -2.51, "nearest_neighbours_Å": {"Al": [2.85, 2.85, 2.89, 2.89, 2.91, 2.91, 2.96, 2.96], "Sc": [2.93, 2.95, 2.95, 3.0]}, "bader_charge_e": -1.21, "largest_move_of_a_film_atom_Å": 0.13, "it_and_its_neighbours_Å": "Ag 0.00 0.00 -2.51; Al -2.46 -1.43 -2.53; Al -0.01 -2.85 -2.53; Al -0.02 2.89 -2.49; Al 2.52 1.43 -2.49; Al 1.65 -0.01 -4.90; Al -0.84 1.42 -4.90; Sc 0.85 1.47 -0.12; Sc -2.56 1.47 -2.57; Sc 2.55 -1.48 -2.57; Al -1.65 -0.01 -0.05; Al 0.82 -1.44 -0.05; Sc -0.85 -1.48 -4.97"}}, {"site_under_the_outermost_atoms_Å": 4.9, "the_guest_lies": "in the site", "formation_energy_eV": {"rev-vdW-DF2": 0.28, "RPBE": 0.32, "BEEF-vdW": 0.45, "r²SCAN+rVV10": 0.39, "range": "0.17 eV, 47% of their mean size", "signs": "agree"}, "in_rev-vdW-DF2": {"move_off_the_site_Å": 0.03, "height_over_the_clean_face's_outermost_atoms_Å": -4.91, "nearest_neighbours_Å": {"Al": [2.86, 2.86, 2.87, 2.87, 2.88, 2.88, 2.91, 2.91], "Sc": [2.95, 2.95, 2.95, 2.98]}, "bader_charge_e": -1.23, "largest_move_of_a_film_atom_Å": 0.11, "it_and_its_neighbours_Å": "Ag 0.00 0.00 -4.91; Al 2.48 1.42 -4.91; Al -0.01 2.86 -4.91; Al -0.01 -2.87 -4.94; Al -2.48 -1.44 -4.94; Al 1.65 -0.01 -7.28; Al -0.84 1.42 -7.28; Al 0.85 -1.45 -2.54; Al -1.68 0.02 -2.54; Sc 2.55 -1.49 -4.92; Sc -2.56 1.47 -4.92; Sc 0.85 1.47 -2.49; Sc -0.86 -1.48 -7.34"}}], "run_times": ["rev-vdW-DF2 single points on a crystal at several volumes in VASP, 3 runs (1 to 4 atoms): 347 to 396 s each on 16 vCPUs (AMD EPYC).", "RPBE single points on a crystal at several volumes in VASP, 3 runs (1 to 4 atoms): 19 to 30 s each on 16 vCPUs (AMD EPYC).", "BEEF-vdW single points on a crystal at several volumes in VASP, 3 runs (1 to 4 atoms): 347 to 414 s each on 16 vCPUs (AMD EPYC).", "r²SCAN+rVV10 single points on a crystal at several volumes in VASP, 3 runs (1 to 4 atoms): 100 to 170 s each on 16 vCPUs (AMD EPYC).", "a search with the learned potential PET-MAD, 4 runs (72 atoms): 53 to 64 s each on 16 vCPUs (AMD EPYC, Intel Xeon).", "rev-vdW-DF2 relaxation of a slab in VASP, with the learned potential PET-MAD choosing the steps, 5 runs (72 atoms): 397 to 485 s each on 16 vCPUs (AMD EPYC, Intel Xeon).", "rev-vdW-DF2 single point on a slab in VASP, with Bader's charges by critic2, 4 runs (72 atoms): 533 to 573 s each on 16 vCPUs (AMD EPYC, Intel Xeon).", "RPBE, BEEF-vdW and r²SCAN+rVV10 single points on a slab in VASP, 4 runs (72 atoms): 1,953 to 4,172 s each on 16 vCPUs (AMD EPYC, Intel Xeon).", "rev-vdW-DF2 test for spin in VASP, 4 runs (72 atoms): 683 to 1,018 s each on 16 vCPUs (AMD EPYC)."]}